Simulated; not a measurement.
{"formula": "La2RhCu3Sb4", "space_group": "P-4m2", "property": "electric field gradients and quadrupole couplings", "method": {"name": "r²SCAN", "program": "dft", "known_error": "In our tests on 74 crystals, 83 quadrupole couplings of various elements lay typically 10% from the measured ones, and within 25% four times in five, though small ones can be far off."}, "notes": ["The gradients are for atoms at rest. Vzz is the tensor's principal value of largest size. A coupling is the size of eQVzz/h, for the isotope's tabulated quadrupole moment Q (Stone, IAEA, INDC(NDS)-0833, 2021). A site's number counts its element's sites in the structure's order.", "Spin–orbit coupling is left out, which can move the gradients at and beside Sb. In our tests it moved some heavy elements' by next to nothing, and Bi's in Bi₂Se₃ by over half."], "caution": "Some of these results are doubtful; see the notes after them.", "values": {"sites": {"La": {"Vzz_1e21_V_per_m2": -2.14, "asymmetry": 0.36, "isotope": "139La", "quadrupole_coupling_size_MHz": 10.7, "highest_NQR_line_MHz": 2.26}, "Rh": {"Vzz_1e21_V_per_m2": -0.31, "asymmetry": 0.0}, "Cu1": {"Vzz_1e21_V_per_m2": -0.12, "asymmetry": 0.0, "Vzz_axis": "along c", "isotope": "63Cu", "quadrupole_coupling_size_MHz": 0.656, "highest_NQR_line_MHz": 0.328}, "Cu2": {"Vzz_1e21_V_per_m2": -1.15, "asymmetry": 0.19, "Vzz_axis": "along c (towards a neighbouring Sb)", "isotope": "63Cu", "quadrupole_coupling_size_MHz": 6.13, "highest_NQR_line_MHz": 3.08}, "Sb1": {"Vzz_1e21_V_per_m2": -22.8, "asymmetry": 0.0, "isotope": "121Sb", "quadrupole_coupling_size_MHz": 299, "highest_NQR_line_MHz": 89.8}, "Sb2": {"Vzz_1e21_V_per_m2": -22.6, "asymmetry": 0.0, "isotope": "121Sb", "quadrupole_coupling_size_MHz": 296, "highest_NQR_line_MHz": 88.9}, "Sb3": {"Vzz_1e21_V_per_m2": -6.22, "asymmetry": 0.49, "isotope": "121Sb", "quadrupole_coupling_size_MHz": 81.7, "highest_NQR_line_MHz": 23.5}}}, "structure": {"cell": {"a": 4.61, "c": 10.303}, "sites": [["La", "2g", 0, 0.5, 0.234], ["Rh", "1a", 0, 0, 0], ["Cu", "1b", 0.5, 0.5, 0], ["Cu", "2g", 0, 0.5, 0.6281], ["Sb", "1c", 0.5, 0.5, 0.5], ["Sb", "1d", 0, 0, 0.5], ["Sb", "2g", 0, 0.5, 0.8739]], "relaxed_in": "r²SCAN", "starting_structure": "a calculated one from the Alexandria database"}, "ground_state": {"method": "r²SCAN", "program": "dft", "energy_above_hull_meV_per_atom": 116, "magnetic_order": "none"}, "notes_on_the_results": {"notes": ["At Cu1, a coarser mesh of k-points changes the gradient by 15%.", "At Cu2, a coarser mesh of k-points changes the gradient by 5%.", "By Löwdin's projections, Cu1's d orbitals hold 9.76 electrons, and dxy + dx²−y² − (dxz + dyz)/2 − dz² is +0.01, with z along the axis of Vzz; Cu2's d orbitals hold 9.75 electrons, and dxy + dx²−y² − (dxz + dyz)/2 − dz² is 0.00, with z along the axis of Vzz. These counts move charge from anions to cations, so they compare only between sites with like neighbours, and to about 0.03 electron. A positive imbalance makes Vzz more positive, but uneven p orbitals, which aren't counted, often outweigh it.", "At La, Rh, Sb1, Sb2 and Sb3, a coarser mesh of k-points may change the gradient by up to a quarter, or by 0.04 × 10²¹ V/m² where it is small."]}, "run_times": {"this_property": ["r²SCAN single point with electric field gradients, 2 runs (10 atoms): 34 s (968 k-points) and 74 s (1,800 k-points) on 16 vCPUs (Intel Xeon).", "r²SCAN single point (10 atoms, 384 k-points): 32 s on 4 vCPUs (AMD EPYC).", "Together these used 31 vCPU-minutes."]}}